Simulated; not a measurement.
{"formula": "Zr5NiSb3", "space_group": "P6_3/mcm", "property": "orbital make-up of the electronic states", "method": {"name": "r²SCAN, with Löwdin's projections of the states", "program": "our DFT code", "known_error": "In our tests on 61 crystals, our DFT code and VASP agreed within 0.05 eV on a centre and 1 point on a share nine times in ten, but another choice of orbitals often changes a share by 10 to 60% of itself, and typically moves a centre by 0.1 eV, or by 0.3 for an early metal's d and 0.7 for a metal's p."}, "notes": ["Our DFT code projects the states on free atoms' orbitals, made orthogonal by Löwdin's method, and our own script averages over energy, so counts and shares are approximate.", "A shell's centre is the mean energy of the middle 80% of its filled states, over all its element's atoms, and its marks are the means around their 10% and 90% points. Its count includes its share of the bonds, so a formally empty shell has one too.", "Energies are from the Fermi level, and states are counted down to −12 eV, or −17 for Zr 4d, Sb 5s and Sb 5p. A shell may have gaps between its marks, so its centre is a mean and needn't be a level. Weight in a distant band can pull a mark far out, and the centre too.", "Densities of states are of both spins, and are converged to about 5%, except beside narrow peaks and in dips. Those at the Fermi level are averaged over about 0.1 eV, so beside a steep edge they take in its tail.", "The rest of the states lies in shells that aren't named, such as most elements' outer s, or in no orbital, as between the atoms. Most metals' empty p shells aren't projected on, so their neighbours' counts and shares take in part of that weight.", "These states are calculated without spin–orbit coupling, which would split Sb 5p."], "values": {"filled_shells": {"Zr 4d": {"electrons_per_atom": 3.3, "centre_eV": -2.06, "lower_mark_eV": -5.5, "upper_mark_eV": -0.3}, "Ni 3d": {"electrons_per_atom": 8.8, "centre_eV": -2.06, "lower_mark_eV": -3.0, "upper_mark_eV": -0.9}, "Sb 5s": {"electrons_per_atom": 1.5, "centre_eV": -10.27, "lower_mark_eV": -11.1, "upper_mark_eV": -7.8}, "Sb 5p": {"electrons_per_atom": 3.6, "centre_eV": -3.7, "lower_mark_eV": -5.4, "upper_mark_eV": -1.8}}, "states_at_the_fermi_level_per_eV_per_atom": 0.68, "mean_states_per_eV_per_atom_in_ranges_from_the_fermi_level": {"−1.5 to 0 eV": 0.78, "−0.3 to 0 eV": 0.82, "0 to 0.3 eV": 0.47, "0 to 1.5 eV": 0.53}, "shares_at_the_fermi_level_percent": {"Zr 4d": 74, "Ni 3d": 11, "Sb 5p": 5, "Sb 5s": 1, "the rest": 10}, "states_at_the_fermi_level_per_eV_per_atom_of_its_element": {"Zr 4d": 0.92, "Ni 3d": 0.66, "Sb 5s": 0.012, "Sb 5p": 0.097}}, "structure": {"cell": {"a": 8.613, "c": 5.785}, "sites": [["Zr", "4d", "1/3", "2/3", 0], ["Zr", "6g", 0.2553, 0, 0.25], ["Ni", "2b", 0, 0, 0], ["Sb", "6g", 0.6115, 0, 0.25]], "relaxed_in": "r²SCAN", "starting_structure": "a calculated one from the Materials Project"}, "ground_state": {"method": "r²SCAN", "program": "our DFT code", "energy_above_hull_meV_per_atom": 0, "magnetic_order": "none"}, "notes_on_the_results": {"notes": ["Within 1.5 eV of the Fermi level the density of states, per eV and atom and averaged over about 0.1 eV, is highest (0.88) at −1.05 eV. Within 1.5 eV of the Fermi level it is lowest (0.36) at +0.30 eV."]}, "run_times": {"this_property": ["Our DFT code, r²SCAN single point with density of states (18 atoms, 150 k-points, 972-point k-mesh for the density of states): 35 s on 16 vCPUs (AMD EPYC)."]}}